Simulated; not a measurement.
{"formula": "RbCo5S8", "space_group": "C2/m", "property": "effective masses", "method": {"name": "r²SCAN without spin–orbit coupling or phonons, as the bare bands' conductivity masses, averaged over each edge's carriers at 300 K", "program": "The DFT code and BoltzTraP2 26.3.1", "known_error": "We have no test on the edges of a gap that may lie between d levels, whose masses depend strongly on the functional."}, "notes": ["A carrier's mass is the harmonic mean over directions.", "The distance to the next band is the least at one k-point, among the states within 0.1 eV of the edge.", "Coordinates of k are in the reciprocal axes of the conventional cell."], "caution": "Some of these results are doubtful; see the notes after them.", "structure": {"cell": {"a": 17.281, "b": 3.34, "c": 8.25, "beta": 106.01}, "sites": [["Rb", "2a", 0, 0, 0], ["Co", "2d", 0, 0.5, 0.5], ["Co", "4i", 0.16, 0, 0.4779], ["Co", "4i", 0.2041, 0, 0.8271], ["S", "4i", 0.0773, 0, 0.6371], ["S", "4i", 0.2604, 0, 0.3449], ["S", "4i", 0.3232, 0, 0.018], ["S", "4i", 0.4126, 0, 0.6607]], "relaxed_in": "r²SCAN", "starting_structure": "a calculated one from the Alexandria database"}, "values": {"electron_mass_mₑ": 2.0, "electron_masses_by_direction_mₑ": {"at 23° from [101]": 1.1, "along b": 1.8, "at 17° from [10−1]": 22}, "electron_density_of_states_mass_mₑ": 4.5, "effective_density_of_conduction_states_at_300_K_per_cm3": 2.4e+20, "conduction_bottom_at": "near k = (0.06, 0.4, 0.48)", "distance_to_the_next_conduction_band_eV": 0.17, "hole_mass_mₑ": 1.7, "hole_masses_by_direction_mₑ": {"at 10° from [10−1]": 0.76, "along b": 2.9, "at 30° from [101]": 9.4}, "hole_density_of_states_mass_mₑ": 3.9, "effective_density_of_valence_states_at_300_K_per_cm3": 1.9e+20, "valence_top_at": "near k = (0.81, 0.01, 0.3)", "distance_to_the_next_valence_band_eV": 0.12}, "ground_state": {"method": "r²SCAN", "program": "dft", "energy_above_hull_meV_per_atom": 15, "magnetic_order": "none"}, "notes_on_the_results": {"notes": ["HSE06 puts the valence top at Γ, so the holes' masses may differ from these.", "The gap of these bands, 0.48 eV, is well under HSE06's with spin–orbit coupling, 1.26, but HSE06 can overstate the gaps of such compounds, so either may be the nearer.", "The remaining notes are on the crystal's structure and ground state.", "In r²SCAN, a gap as narrow as this crystal's is often half the real one, or less."]}, "run_times": {"this_property": ["r²SCAN single point with band energies, 5 runs (14 atoms, 108 k-points): from 9 s (bands at 247 k-points) to 23 s (bands at 69 k-points) on 16 vCPUs, summing to 74 s.", "r²SCAN single point with band energies (14 atoms, 108 k-points, bands at 2 k-points): 17 s on 4 vCPUs (Intel Xeon).", "BoltzTraP2, band interpolation and Boltzmann transport (14 atoms, 8 bands, 556 irreducible k-points): 15 s on 4 vCPUs (Intel Xeon).", "Together these used 22 vCPU-minutes."]}}